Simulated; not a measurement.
{"formula": "Ir11Zn6B6", "space_group": "Pmmm", "property": "plasma frequency and Fermi velocity", "method": {"name": "r²SCAN", "program": "The DFT code and BoltzTraP2 26.3.1", "known_error": "In our tests on 28 metals, its plasma frequencies missed the measured ones by 13% in the median and were mostly too high, most of all in the magnets Fe and FeSn, at 1.7 and 2.6 times the measured."}, "notes": ["BoltzTraP2 interpolated the bands from 894 irreducible k-points. The sums over the Fermi surface are at 300 K, without spin–orbit coupling. The plasma frequency is Drude's, unscreened. All electrons are taken to have one mean free path λ, which isn't calculated. Correlations that make electrons heavier are left out."], "values": {"plasma_frequency_eV": 3.0, "rms_fermi_velocity_1e5_m_per_s": 4.82, "resistivity_times_mean_free_path_1e-16_ohm_m2": 28.8, "lowest_plasma_frequency_eV": 2.52, "highest_plasma_frequency_eV": 3.78, "resistivity_times_mean_free_path_along_best_axis_1e-16_ohm_m2": 19.8, "resistivity_times_mean_free_path_along_worst_axis_1e-16_ohm_m2": 39.8}, "structure": {"cell": {"a": 2.868, "b": 8.595, "c": 11.345}, "sites": [["Ir", "1a", 0, 0, 0], ["Ir", "2r", 0, 0.5, 0.3186], ["Ir", "4u", 0, 0.1746, 0.3578], ["Ir", "4u", 0, 0.2891, 0.1238], ["Zn", "1d", 0.5, 0, 0.5], ["Zn", "1f", 0.5, 0.5, 0], ["Zn", "2p", 0.5, 0.3545, 0.5], ["Zn", "2s", 0.5, 0, 0.2098], ["B", "2o", 0.5, 0.1933, 0], ["B", "4v", 0.5, 0.3156, 0.2703]], "relaxed_in": "r²SCAN", "starting_structure": "a calculated one from the Materials Project"}, "ground_state": {"method": "r²SCAN", "program": "dft", "energy_above_hull_meV_per_atom": 13, "magnetic_order": "none"}, "notes_on_the_results": {"notes": ["The plasma frequency is 3.78 eV along a, 2.52 along b and 2.52 along c, with a root mean square of 3.00. On their own k-mesh, these sums have 0.18 states per eV and atom at the Fermi level.", "The resistivity times λ is 19.8 × 10⁻¹⁶ Ω m² along a, 34.8 along c and 39.8 along b, with a harmonic mean of 28.8."]}, "run_times": {"this_property": ["r²SCAN single point with band energies, 8 runs (23 atoms, 168 k-points): from 18 s (bands at 60 k-points) to 95 s (bands at 320 k-points) on 16 vCPUs, summing to 7.5 min.", "BoltzTraP2, band interpolation and Boltzmann transport, 4 runs (23 atoms, 9 bands): from 3 s (60 irreducible k-points) to 10 s (894 irreducible k-points) on 4 vCPUs (AMD EPYC), summing to 22 s.", "Together these used 2.0 vCPU-hours."]}}